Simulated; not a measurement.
{"formula": "KIn2PuBr6", "space_group": "R3", "property": "orbital make-up of the electronic states", "method": {"name": "r²SCAN+U (U = 1 eV on Pu), with Löwdin's projections of the states", "program": "dft", "known_error": "We haven't tested it with a U on an f shell, and without a U another choice of orbitals often changes a share by 10 to 60% of itself, and typically moves a centre by 0.1 eV, or by 0.3 for an early metal's d and 0.7 for a metal's p."}, "notes": ["The DFT code projects the states on free atoms' orbitals, made orthogonal by Löwdin's method, and our own script averages over energy, so counts and shares are approximate.", "A shell's centre is the mean energy of the middle 80% of its filled states, over all its element's atoms, and its marks are the means around their 10% and 90% points. Its count includes its share of the bonds, so a formally empty shell has one too.", "Energies are from the valence-band top, and states are counted down to −12 eV, or −17 for K 3p, In 5s, In 5p, Pu 6d and Br 4p. A shell may have gaps between its marks, so its centre is a mean and needn't be a level. Weight in a distant band can pull a mark far out, and the centre too.", "The U lowers the filled states of the shell that it acts on and raises the empty ones, so these figures depend on its size.", "In reality the 5f states of Pu are much changed by spin–orbit coupling and by correlation, which are left out, so their figures are only a rough guide.", "The shares of the highest filled and the lowest empty state are means over any states that are degenerate with them. Those within 0.3 eV can differ, since a flatter band nearby can outweigh that state.", "The rest of the states lies in shells that aren't named, such as most elements' outer s, or in no orbital, as between the atoms. Most metals' empty p shells aren't projected on, so their neighbours' counts and shares take in part of that weight.", "The d shell of Pu is wide enough to take in part of the neighbours' states, so its weight in the filled states can be too high.", "These states are calculated without spin–orbit coupling, which would split Br 4p and In 5p.", "The remaining notes are on the crystal's structure and ground state.", "r²SCAN+U can choose the wrong magnetic order, or give one to a crystal that really has none."], "caution": "The crystal's structure or ground state is in some doubt; see the notes after the results.", "values": {"filled_shells": {"K 3p": {"electrons_per_atom": 6.0, "centre_eV": -12.99, "lower_mark_eV": -13.1, "upper_mark_eV": -13.0}, "In 5s": {"electrons_per_atom": 1.9, "centre_eV": -2.26, "lower_mark_eV": -4.2, "upper_mark_eV": -0.3}, "In 5p": {"electrons_per_atom": 0.7, "centre_eV": null, "lower_mark_eV": null, "upper_mark_eV": -1.4}, "Pu 6d": {"electrons_per_atom": 1.8, "centre_eV": null, "lower_mark_eV": null, "upper_mark_eV": -1.9}, "Pu 5f": {"electrons_per_atom": 5.2, "centre_eV": -0.81, "lower_mark_eV": -2.2, "upper_mark_eV": -0.3}, "Br 4p": {"electrons_per_atom": 5.4, "centre_eV": -2.24, "lower_mark_eV": -3.3, "upper_mark_eV": -1.2}}, "shares_within_0.3_eV_of_the_valence_band_top_percent": {"Pu 5f": 55, "Br 4p": 24, "In 5s": 18, "Pu 6d": 1, "In 5p": 1, "the rest": 1}, "shares_within_0.3_eV_of_the_conduction_band_bottom_percent": {"Pu 5f": 92, "Br 4p": 6, "the rest": 1}, "shares_of_the_highest_filled_state_percent": {"Br 4p": 42, "In 5s": 33, "Pu 5f": 19, "Pu 6d": 2, "In 5p": 2, "the rest": 1}, "shares_of_the_lowest_empty_state_percent": {"Pu 5f": 92, "Br 4p": 6, "the rest": 1}, "other_spins_edge_below_the_valence_band_top_eV": 0.17, "other_spins_edge_above_the_conduction_band_bottom_eV": 1.69, "top_and_bottom_have_opposite_spins": false}, "structure": {"cell": {"a": 8.207, "c": 20.187}, "sites": [["K", "3a", 0, 0, 0], ["In", "3a", 0, 0, 0.2104], ["In", "3a", 0, 0, 0.7192], ["Pu", "3a", 0, 0, 0.5106], ["Br", "9b", 0.0138, 0.7355, 0.6031], ["Br", "9b", 0.069, 0.3395, 0.104]], "relaxed_in": "r²SCAN+U (U = 1 eV on Pu)", "starting_structure": "a calculated one from the Alexandria database"}, "ground_state": {"method": "r²SCAN+U", "program": "dft", "energy_above_hull_meV_per_atom": 31, "magnetic_order": "ferromagnetic", "kind_of_order_is_decided_in_this_method": false}, "notes_on_the_results": {"notes": ["Part of In 5p lies far down, among the s bands, which pull its lower mark down to −14.4 eV, and can pull its centre too, which comes out at −3.81 eV, so neither is given as a value.", "Part of Pu 6d lies far down, among the s bands, which pull its lower mark down to −14.5 eV, and can pull its centre too, which comes out at −4.86 eV, so neither is given as a value.", "The highest energy at which K 3p holds most of the states is −12.95 eV, and the next band begins 8.55 eV above that.", "The remaining notes are on the crystal's structure and ground state.", "The ground state's moments on plutonium are the spins alone, without the orbital moments that spin–orbit coupling brings. The real moments on plutonium, and their order, may be quite different, or they may vanish.", "The magnetic order is undecided, since the lowest states are too close to rank with confidence. The spins lie 8.2 Å or more apart and hardly couple, so they would be paramagnetic at all but the lowest temperatures.", "The gap depends on the order: in r²SCAN+U and on the same k-points, another state, with opposed spins and no net moment, has a gap that is 0.07 eV wider.", "An order of the f orbitals strains the crystal by up to 0.3% and shifts atoms by up to 0.04 Å, which is averaged out in the structure that is given.", "The electrons with a U may settle in several states, and this is the lowest that a search found in this cell."]}, "run_times": {"this_property": ["r²SCAN+U single point with density of states (10 atoms, 4×4×4 k-mesh, 9×9×9 k-mesh for the density of states, spin-polarised): 5.3 min on 16 vCPUs (Intel Xeon)."]}}